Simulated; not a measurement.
{"formula": "Li4BeI6", "space_group": "Cc", "property": "relaxed structure and formation energy", "method": {"name": "r²SCAN+rVV10", "program": "our DFT code"}, "notes": ["A learned potential took the relaxation's first steps, and DFT finished it. No distortion of lower symmetry was looked for, except any that an order of spins or orbitals brings, so the crystal may be unstable against one.", "The values with spin–orbit coupling rest on a further run, with no atom moved. All the others leave it out. In our tests on six compounds, our DFT code and VASP differed by 0.01 eV per atom on average in the coupling's effect on the formation energy.", "The hull is built from a list of measured and predicted phases of these elements, in the same method. Most of those were relaxed by a learned potential and then loosely by DFT, which in a few left the potential's cell as it was.", "A label such as Li1 counts that element's sites, in the structure's order.", "The formation energy is relative to bcc Li, hcp Be and solid I₂.", "Our list of phases has no other structure of this formula, so none was compared.", "The gap of a halide in r²SCAN+rVV10 is typically 25 to 35% too narrow, by our tests.", "With spin–orbit coupling a gap in r²SCAN+rVV10 is usually too narrow, so it needn't be nearer the real one than the gap without."], "values": {"formation_energy_eV_per_atom": -1.159, "energy_above_hull_meV_per_atom": 11, "cohesive_energy_eV_per_atom": 2.89, "band_gap_eV": 4.45, "gap_is_direct": true, "least_direct_gap_eV": 4.45, "density_g_per_cm3": 3.8, "volume_Å3_per_atom": 31.68, "magnetic_order": "none", "formation_energy_with_spin_orbit_eV_per_atom": -1.143, "band_gap_with_spin_orbit_eV": 4.19, "least_direct_gap_with_spin_orbit_eV": 4.19, "dimensions_of_bonding": 3, "is_polar": true, "nearest_neighbours_Å": {"Be–I": 2.39, "Li–I": 2.79}, "neighbours": {"Li1, Li2 and Li4": "4 I at 2.80 to 2.87 Å [LiI₄, with angles of 89 to 121°]", "Li3": "4 I (2 at 2.79, 1 at 2.80 and 1 at 2.82 Å) [LiI₄, with angles of 93 to 121°]", "Be": "4 I (3 at 2.39 and 1 at 2.40 Å) [BeI₄ tetrahedron]", "I1, I2, I3 and I5": "1 Be at 2.39 to 2.40 Å and 2 Li at 2.79 to 2.87 Å", "I4 and I6": "4 Li at 2.79 to 2.83 Å"}, "shortest_distances_of_other_pairs_Å": {"Li–Be": 3.98}, "lowest_mixture_of_other_formulas": [{"formula": "LiI", "space_group": "Fm-3m", "share_of_atoms": 0.727, "formation_energy_eV_per_atom": -1.365, "structure_is_from": "the Materials Project"}, {"formula": "BeI2", "space_group": "I4_1/acd", "share_of_atoms": 0.273, "formation_energy_eV_per_atom": -0.65, "structure_is_from": "the Materials Project"}], "energy_above_that_mixture_meV_per_atom": 11}, "structure": {"cell": {"a": 13.718, "b": 7.885, "c": 13.704, "beta": 109.89}, "sites": [["Li", "4a", 0, 0.0682, 0], ["Li", "4a", 0.1398, 0.2825, 0.3443], ["Li", "4a", 0.3302, 0.3955, 0.6968], ["Li", "4a", 0.3482, 0.107, 0.0083], ["Be", "4a", 0.0769, 0.2356, 0.7599], ["I", "4a", 0.1397, 0.0144, 0.2029], ["I", "4a", 0.1297, 0.4813, 0.687], ["I", "4a", 0.1468, 0.2548, 0.9452], ["I", "4a", 0.3282, 0.2471, 0.5102], ["I", "4a", 0.3916, 0.2615, 0.2043], ["I", "4a", 0.4543, 0.2642, 0.8879]], "relaxed_in": "r²SCAN+rVV10", "before_relaxation": {"source": "a calculated one from the Alexandria database", "space_group": "Cc", "cell": {"a": 13.91, "b": 8.04, "c": 14.024, "beta": 109.86}, "sites": [["Li", "4a", 0, 0.0651, 0], ["Li", "4a", 0.1427, 0.283, 0.3447], ["Li", "4a", 0.3358, 0.3954, 0.6959], ["Li", "4a", 0.3469, 0.1071, 0.0016], ["Be", "4a", 0.08, 0.2323, 0.7591], ["I", "4a", 0.1382, 0.0192, 0.2022], ["I", "4a", 0.1386, 0.4753, 0.6942], ["I", "4a", 0.144, 0.2437, 0.9412], ["I", "4a", 0.3303, 0.2457, 0.5094], ["I", "4a", 0.3954, 0.2644, 0.1948], ["I", "4a", 0.4564, 0.2681, 0.8867]]}}, "notes_on_the_results": {"notes": ["Through its 4 I, each Li shares corners with 8 Li (Li–I–Li 95 to 138°) and 2 Be. Through its 4 I, Be shares corners with 8 Li.", "No moments survive from a start with parallel spins.", "The band gap is direct, at Γ."], "on_the_method": {"known_error": "On compounds with a large volume per atom in our tests, it missed measured formation enthalpies by 0.06 eV per atom and volumes by 1.7% on average. Its competing phases and elements may have used any of our builds. Put on one zero, their energies agreed within 0.13 meV per atom in nine of ten, but about one magnetic run in fifty ended in another state."}}, "run_times": {"relaxation_and_ground_state": ["The learned potential PET-MAD, first guess at the structure, which DFT may not use (22 atoms): 15 s on 4 vCPUs (Intel Xeon).", "Our DFT code, r²SCAN+rVV10 single point, 2 runs (22 atoms): 15 s (15 k-points, spin-polarised) and 24 s (64 k-points) on 16 vCPUs (Intel Xeon).", "Our DFT code, r²SCAN+rVV10 single point (22 atoms, 15 k-points): 28 s on 4 vCPUs (Intel Xeon).", "Our DFT code, r²SCAN+rVV10 relaxation (22 atoms, 15 k-points, 5 steps): 19 s on 16 vCPUs (Intel Xeon).", "Our DFT code, r²SCAN+rVV10 single point with band energies, 2 runs (22 atoms, 15 k-points): 11 s (bands at 5 k-points) and 2.1 min (bands at 61 k-points) on 16 vCPUs (Intel Xeon).", "Our DFT code, r²SCAN+rVV10+SOC single point with band energies, 2 runs (22 atoms, 15 k-points): 44 s (with a search for the band edges over many further k-points) and 55 s (bands at 9 k-points) on 16 vCPUs (Intel Xeon).", "Together these used 81 vCPU-minutes."]}}